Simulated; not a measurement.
{"material": "amorphous LaTaO₄ on monolayer MoSe₂", "family": "amorphous insulators on monolayer channels", "design": {"channel": "MoSe2", "host": "La", "guest": "Ta", "share": 0.5, "nitrogen": 0}, "what": "one periodic stack of amorphous LaTaO₄ and monolayer MoSe₂, with two interfaces", "formula": "La19Mo12Ta19H8O80Se24", "method": "A stack is periodic, with one perfect trigonal prismatic sheet of 12 formula units between the two faces of a film of the insulator. The film was melted and quenched alone by the learned potential PET-MAD, with every mass set to 25 u, and four hydrogens on each face, which extra anions balance (two H₂O in an oxide). Restraints kept it within 21 Å, the anions apart, and each hydrogen on an anion near its face. That potential, with D3's dispersion, laid the sheet on the film and set the stack's height. Then r²SCAN+rVV10 relaxed its atoms for up to about eight steps at Γ, and r²SCAN at one other k-point lined up the sheet and the film's middle by the potentials at their atoms. The insulator's edges are medians over 6 cells of the glass alone, which PET-MAD quenched and r²SCAN relaxed. They are from PBE0 with 1/ε∞ of exact exchange, in one snapshot of PET-MAD's zero-point and 300 K vibrations. The sheet is cut from the 2H crystal, as r²SCAN+rVV10 relaxes that. Its edges are the free sheet's in HSE06, each moved as spin–orbit coupling moves r²SCAN's. The code is our DFT code, but for the crystal, the spin–orbit shifts and the glass's ε∞, which are VASP's.", "check_against_measurements": {"summary": "This method failed its check, against 20 barriers for holes by photoemission on MoS₂ and WS₂ of one or more layers. A change of insulator was 1.31 eV off (root mean square), where 0.5 was allowed and predicting no change gives 1.28. The values were 1.0 eV off, and the worst, one each of TiO₂ and ZnO, 2.5 eV. Three changes of channel on silica were 0.95 eV off, against 0.57. Six conduction edges by internal photoemission were from 0.4 eV too low to 1.4 eV too high. These figures are from before hydrogen was tethered to the anions in the melt. The channel's gap, which the barrier for electrons subtracts, is unchecked, as are the density, the permittivity and the bonds.", "properties": {}}, "caveats": ["The barriers rest on the dipoles of the film's faces, which the potential and the assumed amount of hydrogen set, and the standard errors leave that out. The potential feels no long-range field, and nothing keeps a film unpolarised. So a stack's barriers are for the film's middle, between faces whose own can differ by 2 eV. An insulator that is grown on a sheet may meet it quite differently, and its screening of the sheet's gap isn't included.", "A stack has a gap if r²SCAN gives it over 0.3 eV at its one k-point. The others are averaged in, and the mean is unsound if they are the majority.", "By our own rule, a cell is partly crystallised if its cations' strongest Bragg peak is over half a perfect crystal's. Glassy ones have 0.15 to 0.4 of it, and some lie between.", "The hybrid's gaps of these glasses can miss those of real films by about 2 eV either way. Silica's is 9.9 eV against a measured 8.9 (Afanas'ev and Stesmans, 2000).", "The quick quench leaves defects in some films, such as molecules of water, or silicon with under four anions."], "this_stack": {"electron_barrier_ev": 2.331, "hole_barrier_ev": 1.666, "r2scan_gap_at_one_k_point_ev": 1.953}, "mean_of_all_stacks": {"electron_barrier_ev": 2.312, "hole_barrier_ev": 1.686, "percent_with_a_gap": 100.0}, "partly_crystallised": false, "strongest_bragg_peak_of_the_cations": 0.212, "closest_pair_across_without_hydrogen": {"atoms": "Se–O", "angstrom": 2.73}, "hydrogens_on_no_anion": 0, "oxygens_with_two_or_more_hydrogens": 1, "quench_ps": 14.4, "structure_from_learned_potential": {"lattice_angstrom": [[11.46, 0.0, 0.0], [-5.73, 9.924, 0.0], [0.0, 0.0, 25.221]], "sites_fractional": [["Mo", 0.1742, 0.6942, 0.0574], ["Se", 0.8419, 0.3573, 0.9901], ["Se", 0.8395, 0.3581, 0.1218], ["Mo", 0.3407, 0.0233, 0.0567], ["Se", 0.0089, 0.6925, 0.9905], ["Se", 0.0056, 0.6907, 0.1225], ["Mo", 0.1729, 0.1903, 0.0567], ["Se", 0.8412, 0.8591, 0.9908], ["Se", 0.8402, 0.8585, 0.1225], ["Mo", 0.3419, 0.5238, 0.0581], ["Se", 0.0065, 0.1919, 0.9917], ["Se", 0.0075, 0.1915, 0.1229], ["Mo", 0.5066, 0.858, 0.0569], ["Se", 0.1772, 0.5275, 0.994], ["Se", 0.1743, 0.5262, 0.1225], ["Mo", 0.5053, 0.3555, 0.0557], ["Se", 0.1739, 0.0233, 0.9918], ["Se", 0.1736, 0.0239, 0.1223], ["Mo", 0.6747, 0.6938, 0.0563], ["Se", 0.3386, 0.3572, 0.9909], ["Se", 0.3396, 0.3547, 0.122], ["Mo", 0.8402, 0.0248, 0.057], ["Se", 0.5062, 0.6901, 0.9917], ["Se", 0.5084, 0.692, 0.1227], ["Mo", 0.6744, 0.1909, 0.0561], ["Se", 0.3406, 0.8575, 0.9909], ["Se", 0.3411, 0.8588, 0.1229], ["Mo", 0.8438, 0.525, 0.0554], ["Se", 0.5069, 0.1896, 0.9905], ["Se", 0.5079, 0.1913, 0.1215], ["Mo", 0.0065, 0.8569, 0.0568], ["Se", 0.6743, 0.525, 0.9908], ["Se", 0.675, 0.525, 0.1189], ["Mo", 0.0067, 0.3579, 0.0574], ["Se", 0.6736, 0.0234, 0.9909], ["Se", 0.6733, 0.0249, 0.1224], ["O", 0.9059, 0.8461, 0.8485], ["Ta", 0.9518, 0.0401, 0.8238], ["O", 0.9204, 0.3766, 0.3548], ["Ta", 0.3864, 0.5902, 0.4597], ["O", 0.5797, 0.8304, 0.3796], ["Ta", 0.8164, 0.951, 0.6812], ["O", 0.1557, 0.6485, 0.6831], ["O", 0.7108, 0.0792, 0.3146], ["O", 0.0186, 0.2285, 0.4142], ["O", 0.5681, 0.1985, 0.5082], ["La", 0.3841, 0.8018, 0.3435], ["O", 0.4362, 0.6372, 0.2991], ["O", 0.7059, 0.7696, 0.5054], ["O", 0.9121, 0.3635, 0.7106], ["O", 0.3441, 0.1027, 0.5878], ["O", 0.3809, 0.5195, 0.7593], ["Ta", 0.2561, 0.5809, 0.7206], ["Ta", 0.1562, 0.9569, 0.7239], ["Ta", 0.1831, 0.0824, 0.6148], ["O", 0.4768, 0.4285, 0.6416], ["O", 0.8099, 0.3415, 0.2561], ["O", 0.1148, 0.0405, 0.7804], ["O", 0.0739, 0.1082, 0.884], ["La", 0.3508, 0.4937, 0.5904], ["O", 0.4406, 0.7241, 0.5122], ["O", 0.3733, 0.9309, 0.4246], ["La", 0.5645, 0.3088, 0.6061], ["Ta", 0.7147, 0.2228, 0.6985], ["Ta", 0.2665, 0.0076, 0.4073], ["Ta", 0.8654, 0.7038, 0.8017], ["Ta", 0.9511, 0.876, 0.4054], ["La", 0.8757, 0.7813, 0.5811], ["O", 0.6808, 0.0212, 0.501], ["O", 0.5147, 0.7763, 0.8604], ["Ta", 0.784, 0.2035, 0.5273], ["O", 0.1995, 0.4193, 0.3443], ["La", 0.9252, 0.3483, 0.8107], ["O", 0.1388, 0.0865, 0.3883], ["O", 0.1875, 0.3979, 0.6869], ["O", 0.2974, 0.936, 0.7378], ["O", 0.0055, 0.0724, 0.6629], ["O", 0.0776, 0.4368, 0.8809], ["O", 0.3826, 0.6458, 0.6602], ["O", 0.8052, 0.7065, 0.4226], ["O", 0.7867, 0.9446, 0.5963], ["La", 0.2381, 0.2832, 0.7535], ["Ta", 0.6084, 0.2689, 0.4392], ["La", 0.0572, 0.4392, 0.2709], ["La", 0.6448, 0.6815, 0.3434], ["O", 0.4938, 0.494, 0.2193], ["O", 0.5224, 0.5821, 0.4205], ["O", 0.8218, 0.3314, 0.4747], ["O", 0.6865, 0.1703, 0.7692], ["O", 0.7044, 0.3847, 0.6822], ["O", 0.2547, 0.7975, 0.5843], ["La", 0.7556, 0.0186, 0.406], ["O", 0.6726, 0.1738, 0.4005], ["O", 0.6734, 0.4513, 0.4395], ["O", 0.1302, 0.4856, 0.5862], ["La", 0.6625, 0.4411, 0.2386], ["O", 0.5108, 0.4396, 0.3176], ["O", 0.0238, 0.2129, 0.792], ["Ta", 0.372, 0.4629, 0.2724], ["La", 0.6138, 0.9268, 0.7891], ["Ta", 0.6573, 0.588, 0.4828], ["O", 0.474, 0.2211, 0.2507], ["O", 0.2576, 0.1355, 0.6896], ["O", 0.3351, 0.0407, 0.3322], ["La", 0.3901, 0.956, 0.5208], ["La", 0.3106, 0.5604, 0.8464], ["Ta", 0.7563, 0.2559, 0.323], ["O", 0.7324, 0.5577, 0.5415], ["O", 0.9544, 0.6217, 0.604], ["O", 0.8635, 0.9052, 0.3507], ["O", 0.2212, 0.4226, 0.2314], ["O", 0.4851, 0.9481, 0.2593], ["La", 0.9297, 0.5711, 0.6955], ["O", 0.2984, 0.3539, 0.8457], ["O", 0.7942, 0.6497, 0.28], ["O", 0.4804, 0.4986, 0.5124], ["O", 0.8829, 0.5518, 0.8105], ["O", 0.2742, 0.2569, 0.305], ["O", 0.771, 0.2652, 0.5942], ["O", 0.9287, 0.9717, 0.4588], ["O", 0.5259, 0.923, 0.5859], ["O", 0.2313, 0.4316, 0.4815], ["La", 0.1194, 0.1675, 0.4925], ["O", 0.9502, 0.2178, 0.5338], ["O", 0.1037, 0.8993, 0.6509], ["O", 0.0991, 0.8401, 0.3952], ["O", 0.1402, 0.5078, 0.7826], ["O", 0.8394, 0.9485, 0.7572], ["O", 0.1518, 0.6567, 0.3118], ["La", 0.4043, 0.8734, 0.6673], ["O", 0.5814, 0.6959, 0.5985], ["O", 0.6222, 0.8642, 0.6989], ["Ta", 0.6234, 0.8442, 0.5577], ["O", 0.806, 0.78, 0.6681], ["O", 0.3807, 0.748, 0.7568], ["La", 0.0026, 0.2728, 0.6336], ["O", 0.2517, 0.0449, 0.4782], ["O", 0.436, 0.2126, 0.4066], ["La", 0.0546, 0.4575, 0.4325], ["O", 0.0625, 0.9872, 0.5582], ["O", 0.5465, 0.1197, 0.6651], ["O", 0.993, 0.7796, 0.7465], ["O", 0.2889, 0.6376, 0.4149], ["O", 0.1948, 0.2464, 0.5871], ["O", 0.0821, 0.6237, 0.4997], ["O", 0.6278, 0.3123, 0.3336], ["O", 0.6991, 0.64, 0.774], ["O", 0.7955, 0.1149, 0.6764], ["Ta", 0.4287, 0.2319, 0.3187], ["Ta", 0.1114, 0.2313, 0.3497], ["O", 0.8002, 0.0423, 0.8482], ["Ta", 0.1054, 0.6299, 0.5714], ["O", 0.9903, 0.2004, 0.2988], ["La", 0.5695, 0.6213, 0.6962], ["H", 0.5798, 0.0013, 0.2718], ["H", 0.0969, 0.6952, 0.3219], ["H", 0.4595, 0.0139, 0.2497], ["H", 0.8664, 0.7341, 0.2671], ["H", 0.2348, 0.2812, 0.8684], ["H", 0.0515, 0.4127, 0.9173], ["H", 0.0905, 0.0487, 0.9057], ["H", 0.5697, 0.8026, 0.8919]]}, "structure_after_r2scan": {"lattice_angstrom": [[11.46, 0.0, 0.0], [-5.73, 9.924, 0.0], [0.0, 0.0, 25.221]], "sites_fractional": [["Mo", 0.2077, 0.754, 0.0584], ["Se", 0.8741, 0.4194, 0.9915], ["Se", 0.8752, 0.4205, 0.1233], ["Mo", 0.3743, 0.086, 0.0585], ["Se", 0.0418, 0.7538, 0.9917], ["Se", 0.0399, 0.7524, 0.124], ["Mo", 0.2062, 0.2516, 0.0568], ["Se", 0.8728, 0.9186, 0.9923], ["Se", 0.8748, 0.9203, 0.1247], ["Mo", 0.374, 0.5859, 0.0585], ["Se", 0.0382, 0.2494, 0.992], ["Se", 0.0409, 0.2525, 0.1236], ["Mo", 0.5405, 0.9199, 0.0594], ["Se", 0.2096, 0.5887, 0.9925], ["Se", 0.2069, 0.5863, 0.1242], ["Mo", 0.5394, 0.4195, 0.0571], ["Se", 0.2086, 0.0846, 0.9923], ["Se", 0.2069, 0.0868, 0.124], ["Mo", 0.708, 0.7537, 0.059], ["Se", 0.373, 0.4202, 0.9911], ["Se", 0.3705, 0.4163, 0.1224], ["Mo", 0.8727, 0.0851, 0.0583], ["Se", 0.5419, 0.7541, 0.9939], ["Se", 0.54, 0.7519, 0.1253], ["Mo", 0.7083, 0.2529, 0.0578], ["Se", 0.3751, 0.9199, 0.9928], ["Se", 0.3733, 0.9201, 0.125], ["Mo", 0.8751, 0.5867, 0.0572], ["Se", 0.5405, 0.2522, 0.992], ["Se", 0.5423, 0.2542, 0.1231], ["Mo", 0.0401, 0.9191, 0.0581], ["Se", 0.7075, 0.5879, 0.9919], ["Se", 0.7079, 0.5851, 0.123], ["Mo", 0.0413, 0.4194, 0.0575], ["Se", 0.706, 0.0846, 0.9923], ["Se", 0.7079, 0.0873, 0.1248], ["O", 0.8929, 0.8279, 0.85], ["Ta", 0.9381, 0.0203, 0.8241], ["O", 0.9197, 0.3727, 0.3559], ["Ta", 0.3755, 0.573, 0.4588], ["O", 0.5758, 0.8221, 0.3779], ["Ta", 0.8036, 0.9299, 0.6812], ["O", 0.1388, 0.62, 0.6768], ["O", 0.7138, 0.0731, 0.3139], ["O", 0.0123, 0.2159, 0.413], ["O", 0.5571, 0.1752, 0.5107], ["La", 0.377, 0.7894, 0.3437], ["O", 0.4296, 0.625, 0.2981], ["O", 0.6985, 0.757, 0.5045], ["O", 0.8998, 0.3451, 0.713], ["O", 0.3283, 0.0752, 0.5894], ["O", 0.3643, 0.4971, 0.7574], ["Ta", 0.2401, 0.5561, 0.7175], ["Ta", 0.1397, 0.9338, 0.7244], ["Ta", 0.1666, 0.0583, 0.6149], ["O", 0.4641, 0.4073, 0.6415], ["O", 0.8151, 0.3358, 0.2555], ["O", 0.1025, 0.0201, 0.7816], ["O", 0.0595, 0.0889, 0.8864], ["La", 0.3397, 0.4718, 0.5883], ["O", 0.4306, 0.7086, 0.5109], ["O", 0.3636, 0.9139, 0.4243], ["La", 0.5448, 0.2767, 0.6104], ["Ta", 0.7056, 0.2042, 0.7013], ["Ta", 0.2618, 0.9963, 0.4066], ["Ta", 0.8494, 0.6821, 0.8043], ["Ta", 0.9434, 0.8603, 0.4035], ["La", 0.8629, 0.7596, 0.5818], ["O", 0.6711, 0.0024, 0.4997], ["O", 0.5024, 0.7582, 0.8605], ["Ta", 0.766, 0.1825, 0.5286], ["O", 0.2022, 0.4071, 0.3414], ["La", 0.9154, 0.3307, 0.8122], ["O", 0.1326, 0.0725, 0.3868], ["O", 0.1707, 0.3728, 0.6872], ["O", 0.2788, 0.9094, 0.7377], ["O", 0.9931, 0.0504, 0.6623], ["O", 0.0745, 0.4243, 0.8824], ["O", 0.3693, 0.6227, 0.6584], ["O", 0.7967, 0.6903, 0.4209], ["O", 0.7751, 0.9279, 0.5974], ["La", 0.2272, 0.2608, 0.7537], ["Ta", 0.5993, 0.2521, 0.4419], ["La", 0.0579, 0.4325, 0.2717], ["La", 0.6387, 0.6703, 0.3416], ["O", 0.4928, 0.4865, 0.219], ["O", 0.5142, 0.5718, 0.4186], ["O", 0.8056, 0.3149, 0.4769], ["O", 0.6762, 0.1527, 0.772], ["O", 0.6922, 0.3645, 0.6841], ["O", 0.2461, 0.7807, 0.5873], ["La", 0.7524, 0.0083, 0.4055], ["O", 0.6691, 0.1694, 0.3986], ["O", 0.6578, 0.4321, 0.4381], ["O", 0.1181, 0.4623, 0.5862], ["La", 0.656, 0.4257, 0.2394], ["O", 0.5011, 0.422, 0.3162], ["O", 0.0141, 0.1954, 0.7933], ["Ta", 0.3671, 0.4507, 0.2719], ["La", 0.6029, 0.9082, 0.7888], ["Ta", 0.6499, 0.5763, 0.4808], ["O", 0.4558, 0.2037, 0.245], ["O", 0.2441, 0.1121, 0.6897], ["O", 0.3283, 0.0217, 0.33], ["La", 0.3721, 0.9301, 0.5209], ["La", 0.2987, 0.5464, 0.8422], ["Ta", 0.7568, 0.2486, 0.3226], ["O", 0.7296, 0.5471, 0.538], ["O", 0.9376, 0.5978, 0.6066], ["O", 0.8552, 0.8893, 0.349], ["O", 0.2191, 0.4123, 0.2289], ["O", 0.4949, 0.9255, 0.2586], ["La", 0.916, 0.5524, 0.6979], ["O", 0.2867, 0.3375, 0.8462], ["O", 0.7867, 0.6381, 0.2774], ["O", 0.4727, 0.4857, 0.5103], ["O", 0.8677, 0.5307, 0.8134], ["O", 0.2645, 0.2387, 0.3016], ["O", 0.7584, 0.2405, 0.5969], ["O", 0.9194, 0.9565, 0.4564], ["O", 0.5175, 0.9088, 0.5848], ["O", 0.2214, 0.413, 0.4818], ["La", 0.1075, 0.1491, 0.4922], ["O", 0.9359, 0.2017, 0.5318], ["O", 0.0836, 0.8751, 0.6515], ["O", 0.0932, 0.8276, 0.3945], ["O", 0.1243, 0.4958, 0.7803], ["O", 0.8285, 0.9298, 0.7578], ["O", 0.1522, 0.6561, 0.3041], ["La", 0.3935, 0.8536, 0.667], ["O", 0.5704, 0.6783, 0.5976], ["O", 0.6099, 0.844, 0.699], ["Ta", 0.6136, 0.8273, 0.5568], ["O", 0.7908, 0.758, 0.6688], ["O", 0.3669, 0.7242, 0.7548], ["La", 0.9874, 0.2498, 0.6322], ["O", 0.2463, 0.0342, 0.4774], ["O", 0.4314, 0.1951, 0.4045], ["La", 0.0397, 0.4387, 0.4391], ["O", 0.0506, 0.9642, 0.5569], ["O", 0.5347, 0.098, 0.6689], ["O", 0.976, 0.7576, 0.7487], ["O", 0.2744, 0.6184, 0.4146], ["O", 0.1815, 0.2232, 0.5863], ["O", 0.0747, 0.6092, 0.5057], ["O", 0.6182, 0.2931, 0.3243], ["O", 0.6848, 0.6203, 0.7749], ["O", 0.7853, 0.0956, 0.6794], ["Ta", 0.4172, 0.2106, 0.314], ["Ta", 0.1075, 0.2193, 0.3486], ["O", 0.7884, 0.0258, 0.8488], ["Ta", 0.0951, 0.6106, 0.578], ["O", 0.9863, 0.1912, 0.2983], ["La", 0.5563, 0.6011, 0.6959], ["H", 0.5868, 0.9861, 0.2729], ["H", 0.0952, 0.6884, 0.3184], ["H", 0.4647, 0.9821, 0.2426], ["H", 0.8634, 0.7216, 0.266], ["H", 0.2226, 0.265, 0.8689], ["H", 0.0605, 0.3755, 0.9151], ["H", 0.0871, 0.0256, 0.8971], ["H", 0.5583, 0.7824, 0.8917]]}, "definitions": "The barrier for holes is the channel's valence edge less the insulator's, and that for electrons is the insulator's conduction edge less the channel's. By our own rule, the glass's valence edge passes over one filled level for every 20 anions, which in oxides usually puts it 0.2 to 0.7 eV under the highest, and with nitrogen can put it further. Its conduction edge passes over up to as many empty levels that are spread over fewer than ten atoms.", "run_times": ["r²SCAN and HSE06 on the channel in our DFT code, 2 runs (3 to 12 atoms): 10 to 58 s each on 16 vCPUs (AMD EPYC).", "melt, quench and vibrations of the glass with PET-MAD, 6 runs (96 atoms): 707 to 2,110 s each on 4 vCPUs (AMD EPYC, Intel Xeon).", "r²SCAN relaxation of the glass in our DFT code, 6 runs (96 atoms): 249 to 568 s each on 16 vCPUs (AMD EPYC).", "levels of the glass in our DFT code, once with HSE06 and twice with dielectric-dependent PBE0, 6 runs (96 atoms): 239 to 573 s each on 16 vCPUs (AMD EPYC, Intel Xeon).", "melt and quench of the film with PET-MAD, 16 runs (126 atoms): 955 to 2,095 s each on 4 vCPUs (AMD EPYC, Intel Xeon).", "relaxation of the sheet on the film with PET-MAD and D3, 16 runs (162 atoms): 455 to 770 s each on 4 vCPUs (AMD EPYC).", "r²SCAN+rVV10 relaxation of the stack in our DFT code, 15 runs (162 atoms): 79 to 463 s each on 16 vCPUs (AMD EPYC, Intel Xeon).", "r²SCAN+rVV10 relaxation of the stack in our DFT code, with no result as it stopped with an error, 2 runs: 568 to 605 s each on 16 vCPUs (AMD EPYC)."]}